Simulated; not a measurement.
{"formula": "ZnS", "space_group": "P6_3mc", "property": "Seebeck coefficient against doping and temperature", "of": {"carriers": "holes"}, "method": {"name": "Boltzmann equation at a constant relaxation time, on HSE06's bands with spin–orbit coupling, as our own script fitted them to its levels and r²SCAN's", "program": "The DFT code and BoltzTraP2 26.3.1", "known_error": "In our only tests with gaps over 1 eV in r²SCAN, on three oxides and TiCoSb, whose gaps reach 2.2 eV, it fell short of all 14 measured coefficients, typically by a third. Our checks add no k-points between the lines that a note describes, so a value can occasionally be off by several times what they show, above all where many bands cross near an edge, as in a supercell."}, "notes": ["Each mass is that of one parabolic band with as many holes and the same conductivity or Seebeck coefficient.", "The values without an axis are for grains of all orientations side by side.", "While one sign of carrier conducts, the coefficient depends on how the relaxation time changes with energy, and not on its length. The second set of values has scattering in proportion to the density of states, which in doped crystals missed measurements by more, nearly always falling short, and sometimes had the wrong sign.", "The highest power factor is sought among the dopings of 10¹⁷ to 10²¹ per cm³ that give the coefficient the carriers' own sign, and leave the Fermi level within 0.5 eV of the gap.", "Doping only moves the Fermi level in the static crystal's bands, which is crude at 10²¹ per cm³. Phonon drag and polarons are left out, and whether the crystal can be so doped or so heated isn't calculated.", "The remaining notes are on the crystal's structure and ground state.", "The gap in r²SCAN is typically 20 to 30% too narrow, by our tests."], "structure": {"cell": {"a": 3.811, "c": 49.799}, "sites": [["Zn", "2a", 0, 0, 0], ["Zn", "2a", 0, 0, 0.1252], ["Zn", "2a", 0, 0, 0.3126], ["Zn", "2b", "1/3", "2/3", 0.0626], ["Zn", "2b", "1/3", "2/3", 0.2501], ["Zn", "2b", "1/3", "2/3", 0.4375], ["Zn", "2b", "1/3", "2/3", 0.6876], ["Zn", "2b", "1/3", "2/3", 0.875], ["S", "2a", 0, 0, 0.0469], ["S", "2a", 0, 0, 0.172], ["S", "2a", 0, 0, 0.3594], ["S", "2b", "1/3", "2/3", 0.1095], ["S", "2b", "1/3", "2/3", 0.297], ["S", "2b", "1/3", "2/3", 0.4844], ["S", "2b", "1/3", "2/3", 0.7345], ["S", "2b", "1/3", "2/3", 0.9219]], "relaxed_in": "r²SCAN", "starting_structure": "a measured one from the Crystallography Open Database"}, "values": {"net_doping_per_cm3": [1e+18, 1e+19, 1e+20, 1e+21], "seebeck_coefficient_microvolt_per_K": {"300 K": [543, 348, 178, 63], "600 K": [665, 467, 277, 114], "900 K": [726, 528, 332, 153]}, "seebeck_coefficient_with_scattering_by_density_of_states_microvolt_per_K": {"300 K": [468, 273, 108, null], "600 K": [588, 391, 207, null], "900 K": [657, 459, 267, null]}, "seebeck_coefficient_by_axis_microvolt_per_K": {"a": {"300 K": [550, 355, 182, 66], "600 K": [670, 473, 282, 119], "900 K": [732, 534, 338, 158]}, "c": {"300 K": [null, null, null, null], "600 K": [null, null, null, null], "900 K": [null, null, null, null]}}, "conductivity_over_relaxation_time_1e18_per_ohm_m_s": {"300 K": [0.021, 0.21, null, null], "600 K": [null, null, null, null], "900 K": [null, null, null, null]}, "conductivity_over_relaxation_time_by_axis_1e18_per_ohm_m_s": {"a": {"300 K": [0.025, 0.24, 2.3, 23], "600 K": [0.023, 0.23, 2.3, 23], "900 K": [0.023, 0.23, 2.3, 23]}, "c": {"300 K": [null, null, null, null], "600 K": [null, null, null, null], "900 K": [null, null, null, null]}}, "fermi_level_below_the_valence_band_top_eV": {"300 K": [-0.1, -0.03, 0.04, 0.19], "600 K": [-0.26, -0.14, -0.01, 0.18], "900 K": [-0.44, -0.26, -0.08, 0.16]}, "conductivity_mass_in_electron_masses": {"300 K": [1.3, 1.3, null, null], "600 K": [null, null, null, null], "900 K": [null, null, null, null]}, "seebeck_mass_in_electron_masses": {"300 K": [1.5, 1.5, 1.7, 2.1], "600 K": [1.9, 1.9, 2.0, 2.1], "900 K": [2.0, 2.0, 2.0, 2.1]}, "highest_power_factor_over_relaxation_time_1e10_W_per_m_K2_s": {"300 K": null, "600 K": null, "900 K": null}, "doping_at_that_power_factor_per_cm3": {"300 K": null, "600 K": null, "900 K": null}, "seebeck_coefficient_at_that_power_factor_microvolt_per_K": {"300 K": null, "600 K": null, "900 K": null}, "with_a_coefficient_of_at_least_100_microvolt_per_K": {"highest_power_factor_over_relaxation_time_1e10_W_per_m_K2_s": {"300 K": null}, "doping_at_that_power_factor_per_cm3": {"300 K": null}, "seebeck_coefficient_at_that_power_factor_microvolt_per_K": {"300 K": null}}, "gap_of_these_bands_eV": 3.36}, "ground_state": {"method": "r²SCAN", "program": "dft", "energy_above_hull_meV_per_atom": 0, "magnetic_order": "none"}, "notes_on_the_results": {"notes": ["The bands are r²SCAN's, corrected by a fit to HSE06's own levels at 34 k-points. Near the edges the fit misses a point that is left out of it by about 2 meV, on average.", "The bands have a gap of 3.36 eV, against a gap of 2.69 eV in r²SCAN with spin–orbit coupling.", "The sums count the calculated bands' states within 1.2 eV of the band edges, with BoltzTraP2's limit on the Fermi function's argument (fd._FD_XMAX) set to 60. For the second set, our script finds the mean squared velocity at each energy in bins of 0.005 meV, on up to eight randomly shifted k-meshes.", "BoltzTraP2 interpolated the bands from 159 k-points that symmetry leaves distinct, and misses further points near the edges by about 3 meV. The crystal's lattice planes lie up to 49.8 Å apart, so each k-point near a band edge was put on a line of 16 across the zone, at right angles to those planes. As a check, the sums were repeated with lines of half as many, and with a Fourier series that is smoother from one line to the next, each time with other random shifts. That changes the given tables of Seebeck coefficients and conductivities by 5% or less, with a coefficient's size taken as at least 86 μV/K and at most 500. Any that it changes by over 5%, or doesn't give, is null, as is an axis's coefficient wherever its conductivity is. So is any mass or power factor that rests on one, or itself changes by over 10%, or whose best doping isn't settled."]}, "run_times": {"this_property": ["r²SCAN+SOC single point with band energies, 6 runs (32 atoms, 36 k-points): from 32 s (bands at 3 k-points) to 2.0 min (bands at 31 k-points) on 16 vCPUs (AMD EPYC), summing to 5.9 min.", "Gaussian-process model of a hybrid's correction to the bands, 3 runs: 1 to 2 s each on 4 vCPUs (AMD EPYC), summing to 5 s.", "HSE06+SOC single point with band energies, 5 runs (32 atoms, 25 k-points, light settings): from 23 min to 40 min (both of those: bands at 6 k-points) on 8 vCPUs (AMD EPYC), summing to 2.7 h.", "r²SCAN+SOC single point with band energies, 3 runs (32 atoms, 36 k-points): from 2.0 min (bands at 41 k-points) to 6.2 min (bands at 42 k-points) on 16 vCPUs (Intel Xeon), summing to 10 min.", "BoltzTraP2, band interpolation and Boltzmann transport, 3 runs (32 atoms, 94 bands): from 3.2 min (91 irreducible k-points) to 12 min (159 irreducible k-points) on 4 vCPUs (AMD EPYC), summing to 23 min.", "Together these used 27 vCPU-hours."]}}